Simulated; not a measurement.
{"formula": "ZnS", "space_group": "P6_3mc", "property": "point defect", "of": {"defect": "O on S's site", "site": ["S", "2a", 0, 0, 0.1251]}, "method": {"name": "HSE06 supercell at one k-point, with the atoms relaxed from where r²SCAN left them after a search in PBEsol, and corrected for its size", "program": "VASP 6.6.1, with our DFT code for the band gap and the permittivities, and pydefect 0.10.1 for the correction", "known_error": "This sort of defect wasn't checked systematically, but donors' levels deeper than 0.1 eV were 0.3 eV from measured ones on average, and anion vacancies' 0.5 eV; those tests had no relaxation in the hybrid."}, "notes": ["An electron that might trap itself beside it wasn't sought. Only the nearest neighbours are listed, so longer bonds may be left out. An element's sites are numbered in the order in which the structure lists them.", "The remaining notes are on the crystal's structure and ground state.", "The gap in r²SCAN is typically 20 to 30% too narrow, by our tests."], "caution": "Some of these results are doubtful; see the notes after them.", "values": {"host_band_gap_eV": 3.39, "stable_charges": [0], "transition_levels": []}, "structure": {"cell": {"a": 3.81, "c": 18.689}, "sites": [["Zn", "2a", 0, 0, 0], ["Zn", "2b", "1/3", "2/3", 0.1668], ["Zn", "2b", "1/3", "2/3", 0.8332], ["S", "2a", 0, 0, 0.1251], ["S", "2b", "1/3", "2/3", 0.2916], ["S", "2b", "1/3", "2/3", 0.9581]], "relaxed_in": "r²SCAN", "starting_structure": "a calculated one from the Materials Project"}, "ground_state": {"method": "r²SCAN", "program": "our DFT code", "energy_above_hull_meV_per_atom": 0, "magnetic_order": "none"}, "notes_on_the_results": {"notes": ["Charges from +2 to −2 were calculated, in a supercell of 84 atoms whose images lie 10.1 Å apart. There, at one mean-value k-point, away from Γ, VASP relaxed 65 defect structures with PBEsol, and then, with r²SCAN, the best at each charge that the defect held. A relaxation stops, often at its first step in the second functional, once it is predicted to gain under 4 meV more in the first or 8 meV in the second, and that gain is counted. One that runs out of steps may have up to 50 meV left. The size correction (after Kumagai and Oba) uses a static permittivity of 8.4 to 8.6 by axis. Each of three sites of S had its own search through the charges. The numbers here are for the site S1, on which the defect costs least in r²SCAN, to within 0.1 eV, in mid-gap.", "VASP then relaxed the perfect cell and four of the defect's structures in HSE06, on the same lattice. The perfect cell's atoms moved by up to 0.01 Å, which gained 0.00 eV, and the defect's structures were given the same moves beforehand. The valence-band top is the perfect cell's highest level, moved by r²SCAN's step from its k-point to the true top, and the gap of 3.4 eV is HSE06's by our DFT code.", "With r²SCAN, VASP also ran the states that are stable or nearly so in a larger supercell, of 192 atoms whose images lie 15.2 Å apart, but at a charge of −1, a carrier that was held in the first cell didn't stay localised there. So they all keep the first cell's energies, of which that state's is less sure than usual.", "The defect is neutral at every Fermi level, with no level found in the gap. No positive state was found to be stable in the gap (though the crossing (+2/0) lies only 0.41 eV inside the valence band). No negative state was found to be stable in the gap (though the crossing (0/−1) lies only 0.35 eV inside the conduction band).", "Counting from the valence-band top, the study from r²SCAN's energies, in the same gap, has no level in the gap.", "At a charge of 0, it has 4 Zn at 2.06 Å, where S had 4 Zn at 2.33 Å.", "The defect's own relaxation in HSE06 gained 0.03 eV at +2, 0.00 eV at 0, 0.01 eV at −1 and 0.02 eV at −2.", "The levels on the other sites are only for information, and are from r²SCAN's energies, counted from HSE06's valence-band top. On S2 it costs 0.01 eV more in mid-gap, and has no level in the gap. On S3 it costs 0.01 eV more in mid-gap, and has no level in the gap.", "HSE06 often makes so wide a gap too narrow, by a few tenths of an eV or, in the widest, by over 2 eV, so levels may lie further from one edge or both than is given, and one just inside the true gap may be missed.", "Another form of this crystal is 1 meV per atom lower, so this one may be unstable to a distortion that this supercell can't hold."]}, "run_times": {"this_property": ["Our DFT code, r²SCAN single point (12 atoms, 72 k-points): 22 s on 4 vCPUs (Intel Xeon).", "Our DFT code, HSE06 single point (12 atoms, 72 k-points): 31 s on 16 vCPUs (AMD EPYC).", "Our DFT code, r²SCAN single point with band energies (12 atoms, 128 k-points, bands at 4 k-points): 31 s on 4 vCPUs (Intel Xeon).", "Our DFT code, r²SCAN DFPT Γ-point phonons, permittivity and Born charges with their ground state (12 atoms, 98 k-points, further k-points of its own for the field's response): 44 s on 16 vCPUs (AMD EPYC).", "pydefect, finite-size charge corrections, 66 runs: 2 to 4 s each on 4 vCPUs, summing to 2.6 min.", "Its runs, timed or not, include those on the perfect crystal, and the semilocal search for the defect's structures."]}}